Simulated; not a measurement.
{"material": "amorphous SiO₂/largely crystalline HfO₂ with an oxide layer of Sr, at 3.6×10¹⁴ cations/cm²", "family": "thinner and thicker dipole layers between amorphous silica and largely crystalline hafnia", "design": {"dopant": "Sr", "codopant": null, "share": 50, "cations": 4}, "added_cations_1e14_per_cm2": {"Sr": 3.63}, "method": "Learned potentials made this structure. NEP89 quenched the two films, and PET-MAD relaxed them, and then, with every mass set to 25 u, melted the middle of the stack at 5000 K, held it at 3200 K for 4.5 ps, cooled it to 1400 K in 9 ps and then to 100 K, and relaxed it. r²SCAN at 500 eV (PAW, Γ point, dipole correction) then relaxed it for up to 12 steps, towards 0.12 eV/Å. Atoms tagged 0 stayed where the potentials put them, and those tagged 2 moved as one body. The undoped stacks' and crystalline oxides' values were calculated beforehand in the DFT code, with the same PAW files. A threshold shift is the vacuum step of a blank, which is the same stack with a layer of HfO₂, less this stack's. The blank's layer has as many cations as this one. What HSE06 adds to the blank is taken from a blank with eight. No cell was tested for whether bonds still join the silica to the hafnia.", "check_against_measurements": "At this dose the method failed its check. With La, Al and Y, mean shifts from the blank were 0.165 V off, where predicting no shift gives 0.166, though the three came out in the measured order. From the stack with no layer, which wasn't the check's zero, they were 0.05 V off. The measured values were interpolated or scaled from other doses, and the other elements and quantities are unchecked at this one. Measured with Sr alone, in other stacks: the most negative of five caps of unknown dose (Kirsch et al., Applied Physics Letters, 2008), whose shifts were 0.25 to 0.6 V in size (Sivasubramani et al., VLSI Symposium 2007).", "limits": "There is no silicon channel, gate metal or fixed charge, and the layer was put at the interface by hand. The potentials have no explicit long-range electrostatics. PET-MAD's energies favour large dipoles more than r²SCAN's do, so it probably exaggerates differences between layers. The slab's free faces can set its gap. The melt's height is fixed by an assumed volume for each oxide, which the added thickness mostly repeats.", "note": "This is one small glass. Its step scatters from glass to glass by 0.6 to 1.2 V, depending on the layer, so only the mean of many is a prediction. A state's shares are as the DFT code divides it among the atoms, and another division would give other shares.", "zero_of_the_shifts": "The blank only adds HfO₂ to HfO₂, which should shift nothing, yet its vacuum step lies 0.21 ± 0.05 V from that of the stack with no layer, for an unknown cause. So the zero of these shifts is unsure by about that much, and those from the blank were mostly more negative than the measured ones.", "threshold_shift_of_all_cells_V": {"mean": -0.639, "standard_error": 0.076, "cells": 128, "mean_from_the_stack_with_no_layer": -0.425}, "r2SCAN": {"vacuum_step_hafnia_less_silica_eV": -0.937, "slab_gap_eV": 4.128, "highest_filled_state_shares": {"O": 0.94, "Si": 0.0, "Hf": 0.05, "Sr": 0.01}, "lowest_empty_state_shares": {"O": 0.4, "Si": 0.0, "Hf": 0.6, "Sr": 0.0}, "threshold_shift_V": -0.765, "largest_force_left_eV_per_angstrom": 0.111, "dopants": {"Sr": {"effective_coordination_number": 4.83, "oxygen_bond_angstrom": 2.488, "share_of_its_oxygens_on_Si": 0.32, "share_of_its_oxygens_on_Hf": 0.95}}, "Si_O_Si_bridges": 45, "oxygens_on_one_Si": 6, "O_O_bonds": 0}, "structure_from_the_learned_potentials": {"cell_angstrom": [10.5, 10.5, 27.0], "elements": "O Si Si O O Si Si O O Si O O Si O O O O O Si O O O O O O O O O Si O O Si O O O Si Si O O O Si O O O Si O O Si O O Si Si Si O Si O O O O Si O O Si Si Si O Si Si O O O O O O Hf O Hf Hf O O O O Hf Hf O Hf O O O O O O Hf Hf O O Hf Hf O O Hf O O Hf Hf O O O O Hf Hf O O Hf O O Hf O O O O O Hf O O Hf O Hf O Hf O O O O Hf O O O Hf O O O O Hf O Sr Sr O O O Sr Sr", "tags": "01110100000101101000111101010101000000001111011110100011100101011101100111221122212122111222121122112212222111121121112212121211122222121122112111111111", "positions_angstrom": [[0.079, 10.281, 7.385], [8.0, 4.974, 13.34], [7.549, 5.317, 10.345], [0.941, 3.606, 9.58], [1.404, 2.57, 7.182], [6.78, 2.881, 8.851], [5.028, 10.358, 6.75], [2.867, 2.865, 5.071], [10.083, 4.404, 7.405], [9.795, 4.608, 5.794], [2.537, 8.238, 8.154], [7.016, 1.362, 9.47], [1.362, 2.436, 5.56], [8.741, 8.16, 11.366], [4.795, 0.801, 10.665], [9.0, 10.304, 5.226], [7.731, 6.75, 9.534], [5.268, 10.115, 8.329], [1.043, 3.939, 7.981], [8.203, 4.44, 5.442], [8.789, 9.063, 8.818], [6.029, 5.272, 10.753], [1.55, 1.259, 10.889], [1.099, 9.592, 9.43], [4.459, 1.349, 6.446], [0.272, 9.65, 11.801], [0.972, 0.906, 5.17], [4.86, 7.568, 11.274], [0.024, 10.211, 5.748], [0.807, 3.234, 12.326], [4.045, 9.175, 6.217], [4.605, 2.439, 10.791], [6.815, 3.069, 7.226], [0.403, 8.743, 5.227], [2.076, 5.134, 7.586], [9.358, 0.05, 8.438], [3.682, 5.298, 7.808], [0.218, 3.483, 5.033], [10.279, 6.094, 5.344], [7.656, 1.917, 5.107], [4.611, 6.077, 10.837], [0.284, 7.554, 13.009], [8.387, 5.285, 11.749], [3.138, 3.08, 10.795], [0.621, 7.326, 5.967], [3.875, 5.639, 9.406], [4.009, 5.276, 12.159], [5.936, 0.149, 9.704], [6.726, 9.355, 10.349], [2.228, 7.192, 5.756], [10.366, 8.043, 11.543], [4.264, 2.882, 5.917], [7.805, 0.562, 5.971], [8.265, 0.832, 7.516], [0.563, 0.118, 10.51], [5.289, 3.09, 9.458], [7.824, 3.987, 9.448], [6.435, 10.212, 5.967], [4.238, 3.925, 7.175], [4.859, 4.204, 13.078], [4.31, 6.599, 7.055], [0.566, 7.35, 10.226], [3.308, 7.849, 6.765], [1.548, 2.89, 10.933], [1.063, 8.094, 8.796], [9.749, 0.793, 9.81], [7.058, 3.302, 5.655], [7.921, 8.307, 9.944], [3.88, 3.942, 14.292], [5.545, 3.432, 5.038], [0.199, 7.421, 7.551], [9.014, 3.796, 13.873], [9.678, 7.341, 18.24], [5.242, 2.859, 12.21], [4.151, 3.786, 20.441], [0.269, 3.789, 21.916], [5.678, 8.973, 17.81], [3.15, 7.295, 16.486], [5.566, 5.541, 19.958], [3.037, 5.536, 20.153], [2.711, 0.285, 21.964], [2.064, 8.508, 15.176], [6.815, 2.035, 21.542], [0.492, 5.56, 17.747], [8.288, 5.537, 20.153], [6.816, 9.035, 21.542], [1.435, 3.139, 15.126], [7.583, 9.102, 17.376], [9.474, 0.33, 14.206], [7.96, 7.285, 21.965], [5.52, 3.789, 21.913], [5.564, 2.039, 19.956], [3.109, 3.904, 16.187], [1.566, 9.034, 21.543], [7.806, 8.93, 14.929], [4.23, 2.231, 16.331], [1.566, 5.535, 21.544], [4.152, 7.287, 20.443], [1.598, 0.331, 17.52], [8.194, 6.352, 14.192], [1.565, 2.035, 21.541], [0.27, 0.289, 21.915], [4.746, 0.211, 18.251], [9.403, 3.786, 20.441], [9.402, 7.288, 20.442], [0.269, 7.291, 21.918], [0.315, 2.04, 19.958], [1.505, 0.543, 14.012], [9.591, 0.255, 18.252], [8.481, 7.414, 16.184], [5.589, 5.408, 17.899], [3.038, 9.035, 20.153], [9.788, 5.772, 16.181], [0.164, 2.087, 14.105], [7.961, 0.285, 21.964], [1.65, 3.676, 17.71], [8.478, 0.064, 16.13], [4.356, 5.604, 16.325], [2.71, 7.283, 21.966], [3.037, 2.038, 20.152], [9.721, 3.824, 18.299], [8.287, 9.037, 20.153], [0.48, 9.357, 14.2], [2.712, 3.785, 21.967], [1.771, 7.509, 17.923], [9.401, 0.287, 20.44], [6.381, 4.708, 13.534], [5.55, 2.114, 17.778], [6.71, 3.766, 17.862], [4.151, 0.287, 20.44], [5.519, 0.29, 21.914], [0.317, 5.541, 19.959], [8.288, 2.037, 20.152], [5.519, 7.29, 21.917], [0.52, 9.141, 17.913], [0.316, 9.04, 19.957], [1.884, 5.701, 16.104], [6.975, 6.495, 17.001], [6.816, 5.535, 21.543], [5.566, 9.039, 19.959], [4.509, 7.304, 18.323], [6.988, 1.295, 16.568], [7.962, 3.785, 21.966], [0.442, 2.06, 17.826], [4.628, 8.727, 16.134], [3.275, 0.213, 15.679], [8.318, 3.795, 16.265], [10.106, 8.997, 16.082], [9.821, 1.862, 16.128], [4.241, 3.818, 18.326], [0.741, 5.339, 13.99], [6.551, 8.02, 13.07]]}, "structure_after_r2SCAN": {"cell_angstrom": [10.5, 10.5, 27.0], "elements": "O Si Si O O Si Si O O Si O O Si O O O O O Si O O O O O O O O O Si O O Si O O O Si Si O O O Si O O O Si O O Si O O Si Si Si O Si O O O O Si O O Si Si Si O Si Si O O O O O O Hf O Hf Hf O O O O Hf Hf O Hf O O O O O O Hf Hf O O Hf Hf O O Hf O O Hf Hf O O O O Hf Hf O O Hf O O Hf O O O O O Hf O O Hf O Hf O Hf O O O O Hf O O O Hf O O O O Hf O Sr Sr O O O Sr Sr", "tags": "01110100000101101000111101010101000000001111011110100011100101011101100111221122212122111222121122112212222111121121112212121211122222121122112111111111", "positions_angstrom": [[0.079, 10.281, 7.385], [8.016, 5.046, 13.198], [7.541, 5.378, 10.246], [0.898, 3.622, 9.569], [1.404, 2.57, 7.182], [6.805, 2.893, 8.843], [5.028, 10.358, 6.75], [2.867, 2.865, 5.071], [10.083, 4.404, 7.405], [9.795, 4.608, 5.794], [2.537, 8.238, 8.154], [7.027, 1.379, 9.469], [1.362, 2.436, 5.56], [8.747, 8.159, 11.324], [4.782, 0.818, 10.626], [9.0, 10.304, 5.226], [7.702, 6.804, 9.434], [5.268, 10.115, 8.329], [1.043, 3.939, 7.981], [8.203, 4.44, 5.442], [8.794, 9.073, 8.807], [6.02, 5.315, 10.646], [1.526, 1.288, 10.894], [1.115, 9.606, 9.403], [4.459, 1.349, 6.446], [0.294, 9.625, 11.736], [0.972, 0.906, 5.17], [4.872, 7.63, 11.223], [0.024, 10.211, 5.748], [0.965, 3.335, 12.304], [4.045, 9.175, 6.217], [4.603, 2.451, 10.726], [6.815, 3.069, 7.226], [0.403, 8.743, 5.227], [2.076, 5.134, 7.586], [9.358, 0.05, 8.438], [3.682, 5.298, 7.808], [0.218, 3.483, 5.033], [10.279, 6.094, 5.344], [7.656, 1.917, 5.107], [4.627, 6.148, 10.766], [0.319, 7.538, 12.945], [8.389, 5.388, 11.626], [3.145, 3.09, 10.629], [0.621, 7.326, 5.967], [3.845, 5.678, 9.385], [4.005, 5.333, 12.056], [5.943, 0.164, 9.693], [6.736, 9.392, 10.336], [2.228, 7.192, 5.756], [10.354, 8.014, 11.498], [4.264, 2.882, 5.917], [7.805, 0.562, 5.971], [8.265, 0.832, 7.516], [0.574, 0.129, 10.477], [5.317, 3.115, 9.427], [7.842, 4.018, 9.403], [6.435, 10.212, 5.967], [4.238, 3.925, 7.175], [4.837, 4.254, 12.982], [4.31, 6.599, 7.055], [0.568, 7.339, 10.185], [3.308, 7.849, 6.765], [1.579, 2.914, 10.878], [1.064, 8.1, 8.784], [9.756, 0.804, 9.799], [7.058, 3.302, 5.655], [7.906, 8.332, 9.933], [3.734, 4.052, 14.107], [5.545, 3.432, 5.038], [0.199, 7.421, 7.551], [9.092, 3.899, 13.656], [9.867, 7.52, 17.919], [5.174, 2.863, 12.17], [4.345, 3.98, 20.095], [0.463, 3.982, 21.57], [5.876, 9.132, 17.461], [3.356, 7.452, 16.171], [5.76, 5.735, 19.612], [3.23, 5.73, 19.807], [2.905, 0.478, 21.618], [2.28, 8.643, 14.861], [7.008, 2.229, 21.196], [0.689, 5.783, 17.46], [8.482, 5.73, 19.808], [7.009, 9.228, 21.196], [1.523, 3.006, 15.341], [7.781, 9.317, 17.121], [9.638, 0.468, 13.962], [8.154, 7.478, 21.619], [5.714, 3.983, 21.568], [5.758, 2.232, 19.61], [3.298, 4.055, 16.121], [1.76, 9.227, 21.197], [8.009, 9.046, 14.67], [4.456, 2.4, 16.014], [1.759, 5.728, 21.198], [4.346, 7.48, 20.097], [1.809, 0.541, 17.159], [8.103, 6.387, 14.11], [1.759, 2.229, 21.196], [0.463, 0.482, 21.569], [4.92, 0.362, 17.885], [9.596, 3.98, 20.096], [9.595, 7.481, 20.096], [0.463, 7.484, 21.572], [0.508, 2.233, 19.612], [1.642, 0.663, 13.78], [9.811, 0.449, 17.912], [8.707, 7.582, 15.938], [5.796, 5.607, 17.571], [3.232, 9.229, 19.808], [10.028, 5.966, 15.845], [0.277, 2.156, 13.992], [8.155, 0.478, 21.618], [1.873, 3.972, 17.648], [8.637, 0.233, 15.878], [4.597, 5.773, 15.968], [2.904, 7.476, 21.62], [3.231, 2.231, 19.806], [9.909, 4.024, 17.941], [8.481, 9.23, 19.808], [0.648, 9.46, 13.968], [2.905, 3.979, 21.621], [1.964, 7.721, 17.584], [9.595, 0.48, 20.094], [6.384, 4.708, 13.395], [5.76, 2.26, 17.449], [6.873, 3.953, 17.547], [4.344, 0.48, 20.095], [5.713, 0.484, 21.568], [0.51, 5.734, 19.613], [8.481, 2.231, 19.806], [5.712, 7.483, 21.571], [0.752, 9.383, 17.6], [0.509, 9.233, 19.612], [2.113, 5.833, 15.861], [7.158, 6.794, 16.836], [7.01, 5.728, 21.197], [5.76, 9.233, 19.613], [4.654, 7.499, 17.965], [7.116, 1.437, 16.227], [8.155, 3.978, 21.62], [0.676, 2.328, 17.403], [4.908, 8.838, 15.702], [3.496, 0.411, 15.315], [8.5, 4.032, 16.006], [10.296, 9.157, 15.817], [9.826, 2.029, 15.874], [4.426, 4.011, 17.982], [1.085, 5.378, 13.756], [6.326, 8.021, 13.309]]}, "run_times": ["melt and quench of 2 cells with the learned potential PET-MAD, 64 runs (152 atoms): 2,214 to 6,472 s each on 4 vCPUs (AMD EPYC, Intel Xeon).", "r²SCAN relaxation, 128 runs (152 atoms): 79 to 532 s each on 16 vCPUs (AMD EPYC, Intel Xeon).", "HSE06 single point, 4 runs (152 atoms): 392 to 471 s each on 16 vCPUs (AMD EPYC)."]}